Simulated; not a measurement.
{"formula": "Co2P2O7", "space_group": "C2/c", "property": "electric field gradients and quadrupole couplings", "method": {"name": "r²SCAN+U (U = 2.3 eV on Co)", "program": "dft", "known_error": "In our tests on 74 crystals, none a known magnet or with a U, 83 quadrupole couplings lay typically 10% from the measured ones, but small ones can be far off, and in four salts with nearly degenerate d orbitals Fe's Mössbauer splittings were mostly 1.6 to 3 times too large."}, "notes": ["The gradients are for atoms at rest. Vzz is the tensor's principal value of largest size. A coupling is the size of eQVzz/h, for the isotope's tabulated quadrupole moment Q (Stone, IAEA, INDC(NDS)-0833, 2021). A site's number counts its element's sites in the structure's order.", "The gradients are those of the magnetic state, whose order, uneven filling of the orbitals or slight distortion can give a site a gradient or an asymmetry that the structure's symmetry forbids. Where it makes a site's atoms differ, the largest is given. An NQR line leaves out the hyperfine field of that order, which would split it.", "The remaining notes are on the crystal's structure and ground state.", "In our tests on oxides, the gap in r²SCAN with a U missed measured ones by 0.5 eV on average, and was about as often too wide as too narrow.", "r²SCAN+U can choose the wrong magnetic order, or give one to a crystal that really has none."], "caution": "The crystal's structure or ground state is in some doubt; see the notes after the results.", "values": {"sites": {"Co": {"Vzz_1e21_V_per_m2": -8.48, "asymmetry": 0.72, "Vzz_axis": "at 82° to its shortest bond (to O)", "isotope": "59Co", "quadrupole_coupling_size_MHz": 86.2, "highest_NQR_line_MHz": 17.5}, "P": {"Vzz_1e21_V_per_m2": 5.68, "asymmetry": 0.27}, "O1": {"Vzz_1e21_V_per_m2": 14.6, "asymmetry": 0.26, "isotope": "17O", "quadrupole_coupling_size_MHz": 9.03, "highest_NQR_line_MHz": 2.67}, "O2": {"Vzz_1e21_V_per_m2": 9.57, "asymmetry": 0.54, "isotope": "17O", "quadrupole_coupling_size_MHz": 5.93, "highest_NQR_line_MHz": 1.69}, "O3": {"Vzz_1e21_V_per_m2": 9.88, "asymmetry": 0.41, "isotope": "17O", "quadrupole_coupling_size_MHz": 6.12, "highest_NQR_line_MHz": 1.78}, "O4": {"Vzz_1e21_V_per_m2": 9.47, "asymmetry": 0.62, "isotope": "17O", "quadrupole_coupling_size_MHz": 5.86, "highest_NQR_line_MHz": 1.65}}}, "structure": {"cell": {"a": 6.839, "b": 8.352, "c": 9.095, "beta": 106.94}, "sites": [["Co", "8f", 0.0266, 0.1826, 0.481], ["P", "8f", 0.1986, 0.4903, 0.7042], ["O", "4e", 0, 0.5618, 0.25], ["O", "8f", 0.1315, 0.0075, 0.6435], ["O", "8f", 0.1642, 0.3585, 0.1108], ["O", "8f", 0.239, 0.3445, 0.6157]], "relaxed_in": "r²SCAN+U (U = 2.3 eV on Co)", "starting_structure": "a calculated one from the Alexandria database"}, "ground_state": {"method": "r²SCAN+U", "program": "dft", "energy_above_hull_meV_per_atom": 9, "magnetic_order": "antiferromagnetic"}, "notes_on_the_results": {"notes": ["By Löwdin's projections, Co's d orbitals hold 7.20 electrons, and dxy + dx²−y² − (dxz + dyz)/2 − dz² is −0.30, with z along the axis of Vzz. These counts move charge from anions to cations, so they compare only between sites with like neighbours, and to about 0.03 electron. A positive imbalance makes Vzz more positive, but uneven p orbitals, which aren't counted, often outweigh it.", "The remaining notes are on the crystal's structure and ground state.", "The crystal lies 9 meV per atom above another structure of this formula, a measured one (COD 2006658) in space group P2_1/c.", "The electrons with a U may settle in several states, and this is the lowest that a search found in this cell."]}, "run_times": {"this_property": ["r²SCAN+U single point with electric field gradients (22 atoms, 144 k-points, spin-polarised): 37 s on 16 vCPUs (AMD EPYC).", "r²SCAN+U single point (22 atoms, 144 k-points, spin-polarised): 46 s on 16 vCPUs (AMD EPYC).", "Together these used 22 vCPU-minutes."]}}